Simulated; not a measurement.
{"formula": "Ag2PbCdF6", "space_group": "P2_1/c", "property": "relaxed structure and formation energy", "method": {"name": "r²SCAN", "program": "dft", "known_error": "On oxides and halides in our tests, it missed measured formation enthalpies by 0.07 eV per atom and volumes by 1% on average. Its competing phases and elements may have used any of our builds. Put on one zero, their energies agreed within 0.13 meV per atom in nine of ten, but about one magnetic run in fifty ended in another state."}, "notes": ["A learned potential took the relaxation's first steps, and DFT finished it. No distortion of lower symmetry was looked for, except any that an order of spins or orbitals brings, so the crystal may be unstable against one.", "The values with spin–orbit coupling rest on a further run, with no atom moved. All the others leave it out. In our tests on four compounds of Pb, formation energies lay 0.12 eV per atom below measured enthalpies on average without the coupling, and 0.03 below with it.", "The hull is built from a list of measured and predicted phases of these elements, in the same method. Most of those were relaxed by a learned potential and then loosely by DFT, which in a few left the potential's cell as it was.", "In our tests the cohesive energies of 22 transition metals missed by 0.4 eV per atom on average, and a compound carries its elements' errors in proportion.", "Without spin–orbit coupling, which lowers free atoms of Tl, Pb, Bi and Po, the cohesive energy is too high.", "A label such as F1 counts that element's sites, in the structure's order.", "The formation energy is relative to fcc Ag, fcc Pb, hcp Cd and F₂ molecules.", "Our list of phases has no other structure of this formula, so none was compared.", "r²SCAN puts Cu's and Ag's filled d levels too high, so such a compound's gap is typically 1 to 2 eV too narrow, and can close.", "With spin–orbit coupling a gap in r²SCAN is usually too narrow, so it needn't be nearer the real one than the gap without."], "values": {"formation_energy_eV_per_atom": -1.932, "energy_above_hull_meV_per_atom": 47, "cohesive_energy_eV_per_atom": 3.42, "band_gap_eV": 3.27, "gap_is_direct": false, "least_direct_gap_eV": 3.28, "density_g_per_cm3": 6.77, "volume_Å3_per_atom": 15.93, "magnetic_order": "none", "formation_energy_with_spin_orbit_eV_per_atom": -1.892, "band_gap_with_spin_orbit_eV": 3.11, "least_direct_gap_with_spin_orbit_eV": 3.11, "dimensions_of_bonding": 3, "is_polar": false, "nearest_neighbours_Å": {"Cd–F": 2.21, "Ag–F": 2.38, "Pb–F": 2.41}, "neighbours": {"Ag": "6 F at 2.38 to 2.75 Å [distorted AgF₆ trigonal prism; 2 more F at 3.13 to 3.20 Å]", "Pb": "6 F (2 at 2.41, 2 at 2.43 and 2 at 2.46 Å) [PbF₆ octahedron, angles 85 to 95°]", "Cd": "6 F (2 at 2.21, 2 at 2.22 and 2 at 2.26 Å) [CdF₆ octahedron, angles 86 to 94°]", "F1": "1 Cd at 2.26 Å, 2 Ag at 2.40 and 2.46 Å and 1 Pb at 2.46 Å", "F2": "1 Cd at 2.21 Å, 2 Ag at 2.38 and 2.73 Å and 1 Pb at 2.41 Å", "F3": "1 Cd at 2.22 Å, 2 Ag at 2.40 and 2.75 Å and 1 Pb at 2.43 Å"}, "shortest_distances_of_other_pairs_Å": {"Ag–Cd": 3.42, "Ag–Pb": 3.44}, "lowest_mixture_of_other_formulas": [{"formula": "AgF", "space_group": "P6_3/mmc", "share_of_atoms": 0.4, "formation_energy_eV_per_atom": -1.159, "structure_is_from": "our own calculations"}, {"formula": "CdF2", "space_group": "Fm-3m", "share_of_atoms": 0.3, "formation_energy_eV_per_atom": -2.495, "structure_is_from": "the Materials Project"}, {"formula": "PbF2", "space_group": "Fm-3m", "share_of_atoms": 0.3, "formation_energy_eV_per_atom": -2.557, "structure_is_from": "the Materials Project"}], "energy_above_that_mixture_meV_per_atom": 47}, "structure": {"cell": {"a": 5.939, "b": 6.215, "c": 10.414, "beta": 124.04}, "sites": [["Ag", "4e", 0.2756, 0.0719, 0.7513], ["Pb", "2a", 0, 0, 0], ["Cd", "2d", 0.5, 0, 0.5], ["F", "4e", 0.1227, 0.0765, 0.2639], ["F", "4e", 0.2722, 0.6773, 0.0764], ["F", "4e", 0.4112, 0.1982, 0.0779]], "relaxed_in": "r²SCAN", "before_relaxation": {"source": "a calculated one from the Alexandria database", "space_group": "P2_1/c", "cell": {"a": 6.086, "b": 6.269, "c": 10.67, "beta": 124.06}, "sites": [["Ag", "4e", 0.2704, 0.0663, 0.7509], ["Pb", "2a", 0, 0, 0], ["Cd", "2d", 0.5, 0, 0.5], ["F", "4e", 0.1255, 0.0767, 0.2623], ["F", "4e", 0.2732, 0.6792, 0.0753], ["F", "4e", 0.4055, 0.1979, 0.0766]]}}, "notes_on_the_results": {"notes": ["Through its 6 F, Ag shares edges with 2 Ag, 2 Pb and 2 Cd, and corners with 2 Ag (Ag–F–Ag 136°), 2 Pb and 2 Cd. Through its 6 F, Pb shares edges with 4 Ag, and corners with 4 Ag and 6 Cd. Through its 6 F, Cd shares edges with 4 Ag, and corners with 4 Ag and 6 Pb.", "The AgF in the mixture lies 20 meV per atom below a measured form, which is in space group Fm-3m (COD 9008598).", "No moments survive from a start with parallel spins.", "The band gap is indirect, from the zone-boundary point k = (0.5, 0, 0) to a point near k = (0.33, 0, 0.11). At their nearest, the two edges' k-points lie 0.18 Å⁻¹ apart. The least direct gap lies at a point near k = (0.33, 0, 0.11). Here k is in the reciprocal axes of the conventional cell."]}, "run_times": {"relaxation_and_ground_state": ["The learned potential PET-MAD, first guess at the structure, which DFT may not use (20 atoms): 14 s on 4 vCPUs (AMD EPYC).", "r²SCAN single point, 2 runs (20 atoms): 15 s (24 k-points) and 27 s (36 k-points, spin-polarised) on 4 vCPUs (Intel Xeon).", "r²SCAN single point (20 atoms, 120 k-points): 12 s on 16 vCPUs (Intel Xeon).", "r²SCAN relaxation (20 atoms, 36 k-points, 6 steps): 14 s on 16 vCPUs (Intel Xeon).", "r²SCAN single point with band energies, 2 runs (20 atoms, 36 k-points): 6 s (bands at 36 k-points) and 22 s (bands at 92 k-points) on 16 vCPUs.", "r²SCAN+SOC single point with band energies, 2 runs (20 atoms, 24 k-points): 18 s (with a search for the band edges over many further k-points) and 26 s (bands at 14 k-points) on 16 vCPUs (Intel Xeon).", "Together these used 30 vCPU-minutes."]}}